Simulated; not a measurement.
{"title": "On CdF₂(111), TiCl₄ hands one Cl to one Cd atom, and leaves with one of the surface's halogen atoms", "sort": "barrier of a ligand exchange", "process": "A model of a step in thermal atomic layer etching. Materials and reagents are varied systematically, so this pair needn't be a known or workable etch.", "equation": "F* + TiCl₄ → Cl* + TiFCl₃", "notation": "A star marks what is bound to the surface. Each gas is the one written molecule, though some would condense or form dimers, as those of Al and Ga do strongly.", "surface": "CdF₂(111). The reacting atom is one of the top Cd atoms, chosen for its low coordination. It starts with 7 F as neighbours, of which no F is terminal. Only paths that hand the ligand to that atom were searched.", "series": [{"series": "On fluorides and fluorinated surfaces, TiCl₄ hands one Cl to a metal atom, and leaves with one of the surface's halogen atoms", "what_changes": "the surface", "here": "CdF₂(111)"}, {"series": "On the (111) face of a fluorite difluoride, TiCl₄ hands one Cl to a metal atom, and leaves with one of the surface's halogen atoms", "what_changes": "the compound", "here": "CdF₂"}, {"series": "On CdF₂(111), a reagent hands one Cl to one Cd atom, and leaves with one of the surface's halogen atoms", "what_changes": "the reagent", "here": "TiCl₄"}, {"series": "On CdF₂(111), MCl₄ hands one Cl to one Cd atom, and leaves with one of the surface's halogen atoms", "what_changes": "the central atom M", "here": "Ti"}, {"series": "On CdF₂(111), TiCl₄ hands one Cl after another to one Cd atom", "what_changes": "the number that the atom has already", "here": 0}, {"series": "On CdF₂(111), TiL₄ hands one L to one Cd atom, and leaves with one of the surface's halogen atoms", "what_changes": "the ligand L", "here": "Cl"}], "method": {"slab": "The slab was cut from the crystal, at r²SCAN+rVV10's lattice, as a stoichiometric and nonpolar one whose ending the learned potential PET-MAD chose. Both its sides were relaxed in r²SCAN+rVV10 before its lowest atoms were held. For this record DFT relaxed all but the 24 held atoms of the slab's 108 (Cd₃₆F₇₂), in a periodic cell of 13.14 by 13.14 Å at 60° (1.50 nm²) that is 27.5 Å high.", "dft": "Plane-wave PAW DFT, with a cutoff of 570 eV (around which the plane waves fade out), the Γ point alone, Gaussian smearing of 0.02 eV and a dipole correction. Each gas is one molecule in a box, at the same cutoff. Structures were converged on r²SCAN+rVV10's own forces, to 0.03 eV/Å unless a doubt says otherwise, by our optimiser, in which a learned potential only chooses the next point. Each energy is then a single point with a search for lower electronic states, magnetic ones included. The values in HSE06-D3(BJ), rev-vdW-DF2, RPBE and ωB97M-V are such single points on r²SCAN+rVV10's structures, and not those methods' own minima or saddles. RPBE has no dispersion term, so can put a state that dispersion binds, as it does a large adsorbed molecule, far too high.", "search": "Paths were searched with the potential PET-MAD (PET-MAD-S 1.6, learned from r²SCAN without spin), with D3(BJ) added. From 64 choices of reacting atoms it relaxed 193 poses with the bonds half made, tried to climb from 18 of them to saddles, and drove the bonds from 20 other starts, and found 18 paths, repeats included. The choices were of these sorts: Ti goes to a bridging F of the same Cd atom; Ti goes to a bridging F that isn't bonded to that Cd atom. 4 of the lowest paths were then tried in DFT. The record gives one that runs downhill from the gas if there is one, and otherwise the lowest, preferring those without side reactions. Each saddle has a negative curvature in DFT, and was followed down on both sides. A lower path, or another reaction altogether, may exist. Any barrier between the gas and the path's start wasn't searched for in DFT. Where a path's products lie above its saddle, it was ranked mostly by their energy in the potential. The potential also searched for deeper bound states, from about 30 starts in which the ligand had already passed.", "zero_point_terms": "They are harmonic, from the vibrations of 9 atoms at and around the reacting bonds, with all the others held.", "warnings": "The optimiser's points go through the program's interface for dynamics, which can warn of a trajectory's energy whenever the search jumps to an unrelated structure. A real change of electronic state at a given structure shows against its single point, and is then listed as a doubt."}, "known_errors": ["This sort missed our check against the temperatures at which chlorosilanes begin to exchange Cl for F on fluoride powders, which tests only an order. Over 14 cases, the path's highest point over the free reagent in r²SCAN+rVV10 put 16 of 22 like pairs (73%) in the measured order, where the mark was 75% and chance gives 50%. No other reagent or sort of surface was tested. Si(CH₃)₄, which doesn't react, lay above SiCl₄ on 5 of the 5 fluorides that have both values, where the mark was 5 of 6. No single step's measured barrier was found.", "A search with twice the effort and another seed led DFT to a highest saddle or a product over 0.1 eV lower in 8 of 28 repeated cases (by up to 1.19 eV), and to another sort of outcome in 3. On bare oxides alone, it found a lower one in 4 of 7. A finer k-mesh changed 14 cases' energies by 0.003 eV on average (0.4% of their mean size), and by at most 0.01.", "Molecules and crystals passed our check of the changes between like cases, against measured or tabulated enthalpies, which include the vibrations that these energies lack. r²SCAN+rVV10's mean errors, with their shares of the enthalpies' mean size, were 0.17 eV (5%) for 19 sublimations of halides, 0.10 eV (9%) for 13 gaseous dimers and adducts, 0.31 eV (33%) for 9 gas reactions that each exchange two to four F for Cl (half of it from InF₃ alone) and 0.33 eV (35%) for 4 reactions that form gaseous acetylacetonates. In the first two groups its values mostly lie above the enthalpies. On r²SCAN+rVV10's structures the four shares were 4, 8, 50 and 52% in HSE06-D3(BJ); 11, 10, 39 and 46% in rev-vdW-DF2; 43, 42, 41 and 53% in RPBE; 4, 5, 35 and 24% in ωB97M-V.", "Energies are electronic ones, extrapolated to no smearing, with no zero-point, thermal or entropy terms and no spin–orbit coupling. They hold for this slab and coverage, and the slab's size wasn't varied for this case."], "doubts": ["Some of these results are doubtful; see the notes after them."], "reacting_bonds": {"site_and_mechanism": "Ti goes to a bridging F of the same Cd atom", "bonds_to_form": ["Cl110–Cd30", "Ti109–F94"], "bonds_to_break": ["Ti109–Cl110"], "bonds_free_to_break_or_stay": ["F94–Cd30", "F94–Cd31", "F94–Cd35"]}, "outcome": "One saddle was found on the path. This path's largest rise is from the path's end to the products apart. Off this path, a larger rise is the leaving molecule's desorption (with any later settling of the surface), after the exchange, from the most strongly bound state that a separate search found.", "values": [{"quantity": "barrier", "definition": "The energy of the saddle less that of the adsorbed complex. The path itself starts 0.43 eV above the latter, and no barrier between those two was calculated.", "eV": {"r²SCAN+rVV10": 0.56, "HSE06-D3(BJ)": 0.64, "rev-vdW-DF2": 0.5, "RPBE": 0.42, "ωB97M-V": 0.53}, "agreement": "The slab's 4 methods with dispersion span 0.14 eV, or 25% of r²SCAN+rVV10's value.", "zero_point_term_to_add_eV": {"r²SCAN+rVV10": 0.0}}, {"quantity": "saddle's energy from the gas", "definition": "The energy of the saddle less that of the reactants apart. It's negative where the saddle lies below the gas's level.", "eV": {"r²SCAN+rVV10": -1.11, "HSE06-D3(BJ)": -1.11, "rev-vdW-DF2": -0.71, "RPBE": 0.56, "ωB97M-V": -1.02}, "agreement": "The slab's 4 methods with dispersion agree on the sign, and span 0.40 eV, or 36% of r²SCAN+rVV10's value. RPBE, without dispersion, has the opposite sign to r²SCAN+rVV10.", "zero_point_term_to_add_eV": {"r²SCAN+rVV10": 0.03}}, {"quantity": "reverse barrier", "definition": "The energy of the saddle less that of the path's end.", "eV": {"r²SCAN+rVV10": 1.08, "HSE06-D3(BJ)": 1.15, "rev-vdW-DF2": 1.06, "RPBE": 1.1, "ωB97M-V": 1.1}, "agreement": "The slab's 4 methods with dispersion span 0.09 eV, or 8% of r²SCAN+rVV10's value.", "zero_point_term_to_add_eV": {"r²SCAN+rVV10": -0.01}}, {"quantity": "largest rise", "definition": "Each method's own largest rise from one state to a later one, between the reactants and the products, among the path's states that it calculated. In r²SCAN+rVV10 it's from the path's end to the products apart.", "eV": {"r²SCAN+rVV10": 1.22, "HSE06-D3(BJ)": 1.21, "rev-vdW-DF2": 0.83, "RPBE": 0.56, "ωB97M-V": 1.12}, "agreement": "The slab's 4 methods with dispersion span 0.39 eV, or 32% of r²SCAN+rVV10's value.", "zero_point_term_to_add_eV": {"r²SCAN+rVV10": -0.03}}, {"quantity": "adsorption energy", "definition": "The energy of the adsorbed complex less that of the reactants apart. It's negative where the gas binds. That state is a chemically bound adduct, with Ti109–F85 formed. Only places near the reacting sites were searched.", "eV": {"r²SCAN+rVV10": -1.67, "HSE06-D3(BJ)": -1.75, "rev-vdW-DF2": -1.21, "RPBE": 0.14, "ωB97M-V": -1.55}, "agreement": "The slab's 4 methods with dispersion agree on the sign, and span 0.54 eV, or 32% of r²SCAN+rVV10's value. RPBE, without dispersion, has the opposite sign to r²SCAN+rVV10.", "zero_point_term_to_add_eV": {"r²SCAN+rVV10": 0.04}}, {"quantity": "reaction energy", "definition": "The energy of the products apart less that of the reactants apart. It's negative where the step releases energy. The surface after was relaxed from this path's end, and may not be in its lowest form.", "eV": {"r²SCAN+rVV10": -0.98, "HSE06-D3(BJ)": -1.05, "rev-vdW-DF2": -0.94, "RPBE": -0.77, "ωB97M-V": -1.0}, "agreement": "The slab's 4 methods with dispersion agree on the sign, and span 0.11 eV, or 11% of r²SCAN+rVV10's value. RPBE, without dispersion, has the same sign as r²SCAN+rVV10.", "zero_point_term_to_add_eV": {"r²SCAN+rVV10": 0.01}}, {"quantity": "reaction energy before anything leaves", "definition": "The energy of the path's end less that of the reactants apart.", "eV": {"r²SCAN+rVV10": -2.2, "HSE06-D3(BJ)": -2.26, "rev-vdW-DF2": -1.77, "RPBE": -0.54, "ωB97M-V": -2.13}, "agreement": "The slab's 4 methods with dispersion agree on the sign, and span 0.49 eV, or 22% of r²SCAN+rVV10's value. RPBE, without dispersion, has the same sign as r²SCAN+rVV10.", "zero_point_term_to_add_eV": {"r²SCAN+rVV10": 0.04}}, {"quantity": "desorption energy of what leaves", "definition": "The energy of the products apart less that of the path's end. It includes the surface's relaxation afterwards, and no barrier to it was searched for.", "eV": {"r²SCAN+rVV10": 1.22, "HSE06-D3(BJ)": 1.21, "rev-vdW-DF2": 0.83, "RPBE": -0.22, "ωB97M-V": 1.12}, "agreement": "The slab's 4 methods with dispersion agree on the sign, and span 0.39 eV, or 32% of r²SCAN+rVV10's value. RPBE, without dispersion, has the opposite sign to r²SCAN+rVV10.", "zero_point_term_to_add_eV": {"r²SCAN+rVV10": -0.03}}, {"quantity": "energy of the deepest bound state that a separate search found", "definition": "From the reactants apart. The potential proposed it, and DFT relaxed it. The way into it wasn't calculated. In it the exchange is done, and the molecule that is to leave is still adsorbed. It has the bonds Cd22–Cl113 2.85, Cd23–Cl112 2.84, Cd24–F94 2.45, Cd30–Cl110 2.65, Cd31–Cl110 2.68, Cd35–Cl110 2.69, F89–Ti109 1.98, F94–Ti109 1.80, Ti109–Cl111 2.20, Ti109–Cl112 2.24 and Ti109–Cl113 2.24 Å.", "eV": {"r²SCAN+rVV10": -2.39, "HSE06-D3(BJ)": -2.39, "rev-vdW-DF2": -1.9, "RPBE": -0.58, "ωB97M-V": -2.29}, "agreement": "The slab's 4 methods with dispersion agree on the sign, and span 0.49 eV, or 21% of r²SCAN+rVV10's value. RPBE, without dispersion, has the same sign as r²SCAN+rVV10."}, {"quantity": "rise from that state", "definition": "The energy of the leaving gas and the surface after the step, less that state's. It is the leaving molecule's desorption (with any later settling of the surface), after the exchange, from the most strongly bound state that a separate search found. It matters only if the molecule reaches that state. The other values count from the path's own states.", "eV": {"HSE06-D3(BJ)": 1.34, "rev-vdW-DF2": 0.96, "RPBE": -0.19, "ωB97M-V": 1.29}}], "rate_constants": {"about": "log₁₀ of rates in s⁻¹ over one saddle at one site, by harmonic transition-state theory. Each takes its method's energies, and r²SCAN+rVV10's quantum vibrations of the atoms that the zero-point terms cover, with those under 50 cm⁻¹ raised to that. The spread is that of the methods with dispersion. It isn't the whole error, since tunnelling, other paths, anharmonic motion and the other atoms' entropy are left out. None is given where a barrier is too low for the theory, or from a molecule that the method binds by under 3kT. They haven't been checked against measurements, and aren't rates of growth or etching.", "tables": [{"of": "From the adsorbed complex over the saddle. The molecule can desorb instead, so this doesn't rank gases by how readily they react. The products lie above this saddle, so the whole step can be far slower.", "rates": [{"celsius": 150, "log10_per_second": {"r²SCAN+rVV10": 6.5, "HSE06-D3(BJ)": 5.5, "rev-vdW-DF2": 7.2, "RPBE": null, "ωB97M-V": 6.9}, "spread_in_decades": 1.7}, {"celsius": 250, "log10_per_second": {"r²SCAN+rVV10": 7.8, "HSE06-D3(BJ)": 7.0, "rev-vdW-DF2": 8.3, "RPBE": null, "ωB97M-V": 8.1}, "spread_in_decades": 1.3}, {"celsius": 350, "log10_per_second": {"r²SCAN+rVV10": 8.7, "HSE06-D3(BJ)": 8.0, "rev-vdW-DF2": 9.1, "RPBE": null, "ωB97M-V": 8.9}, "spread_in_decades": 1.1}]}, {"of": "Backwards from the path's end over the saddle. The molecule can desorb instead, so this doesn't rank gases by how readily they react.", "rates": [{"celsius": 150, "log10_per_second": {"r²SCAN+rVV10": -0.5, "HSE06-D3(BJ)": -1.2, "rev-vdW-DF2": -0.1, "RPBE": null, "ωB97M-V": -0.7}, "spread_in_decades": 1.1}, {"celsius": 250, "log10_per_second": {"r²SCAN+rVV10": 2.0, "HSE06-D3(BJ)": 1.4, "rev-vdW-DF2": 2.3, "RPBE": null, "ωB97M-V": 1.8}, "spread_in_decades": 0.9}, {"celsius": 350, "log10_per_second": {"r²SCAN+rVV10": 3.7, "HSE06-D3(BJ)": 3.2, "rev-vdW-DF2": 3.9, "RPBE": null, "ωB97M-V": 3.5}, "spread_in_decades": 0.7}]}]}, "notes": ["The bond Ti109–F94 is already made at the path's start, so the reagent is chemically bound there, and any barrier to that bond's forming is unknown."], "states": {"about": "All of these are r²SCAN+rVV10's, unless a key names another method. An atom's number is its place in the cell, and a bonded neighbour is any atom within about 1.3 times the sum of the covalent radii, which at a saddle can be a mere contact. Energies count from the surface before the step, with any arriving gas far away. An imaginary wavenumber is from DFT's curvature along a direction that the optimiser's model gave, so its size is a lower limit. A slab's gap and edges are those of the whole thin slab at its k-points, surface states and underside included, so they aren't the material's own. Where a molecule has no bound empty level, its LUMO is a state of its box. The dipole is the whole cell's, and is positive where its positive end is on top.", "in_order": [{"state": "the surface before the step", "is": "a minimum", "lengths_Å": {"F94–Cd30": 2.33, "F94–Cd31": 2.33, "F94–Cd35": 2.33}, "bonded_neighbours_Å": {"Cd30": "F82 2.32, F85 2.32, F83 2.33, F94 2.33, F49 2.33, F80 2.33, F92 2.33", "Cd31": "F83 2.32, F65 2.32, F63 2.32, F68 2.32, F93 2.33, F94 2.33, F86 2.33", "Cd35": "F71 2.32, F82 2.32, F63 2.32, F55 2.32, F95 2.33, F94 2.33, F91 2.33", "F94": "Cd30 2.33, Cd31 2.33, Cd35 2.33"}, "bader_charges_e": {"Cd30": 1.53, "Cd31": 1.52, "Cd35": 1.53, "F94": -0.76}, "gap_eV": {"r²SCAN+rVV10": 3.99, "HSE06-D3(BJ)": 5.39}, "band_edges_from_the_vacuum_eV": {"r²SCAN+rVV10": {"highest_filled": -8.62, "lowest_empty": -4.63}, "HSE06-D3(BJ)": {"highest_filled": -9.58, "lowest_empty": -4.19}}, "dipole_e_Å": 0.01}, {"state": "the arriving gas", "is": "a molecule of TiCl₄", "lengths_Å": {"Ti109–Cl110": 2.17}, "bonded_neighbours_Å": {"Ti109": "Cl110 2.17, Cl113 2.17, Cl112 2.17, Cl111 2.17", "Cl110": "Ti109 2.17"}, "bader_charges_e": {"Ti109": 2.03, "Cl110": -0.51}, "homo_lumo_gap_eV": {"r²SCAN+rVV10": 4.07, "HSE06-D3(BJ)": 5.11}}, {"state": "the adsorbed complex", "is": "a minimum off the path, the lowest that was found with the gas whole, which may lie at another site", "energy_eV": -1.67, "lengths_Å": {"Ti109–Cl110": 2.34, "Ti109–F85": 1.84, "Ti109–F45": 2.06}, "bonded_neighbours_Å": {"F45": "Ti109 2.06, Cd7 2.30, Cd24 2.31", "F85": "Ti109 1.84, Cd24 2.29", "Ti109": "F85 1.84, F45 2.06, Cl113 2.18, Cl110 2.34, Cl112 2.35, Cl111 2.46", "Cl110": "Ti109 2.34, Cd34 2.67"}, "bader_charges_e": {"F45": -0.77, "F85": -0.66, "Ti109": 2.23, "Cl110": -0.56, "sum over the atoms from the gas": 0.03}, "gap_eV": {"r²SCAN+rVV10": 2.72, "HSE06-D3(BJ)": 3.74}, "dipole_e_Å": -0.65, "other_bonds_since_the_reactants": "Cd7–Cl112, Cd30–Cl111, Cd34–Cl110, F45–Ti109 and F85–Ti109 formed, and Cd4–F45, Cd7–F85, Cd30–F85 and Cd34–F45 parted"}, {"state": "the path's start", "is": "a minimum", "energy_eV": -1.25, "lengths_Å": {"Cl110–Cd30": 2.69, "Ti109–F94": 1.83, "Ti109–Cl110": 2.49, "F94–Cd30": 4.52, "F94–Cd31": 4.16, "F94–Cd35": 2.32}, "other_bonds_since_the_reactants": "Cd22–Cl113 and Cd31–Cl110 formed"}, {"state": "the saddle", "is": "a saddle", "energy_eV": -1.11, "lengths_Å": {"Cl110–Cd30": 2.8, "Ti109–F94": 1.83, "Ti109–Cl110": 2.62, "F94–Cd30": 4.51, "F94–Cd31": 3.67, "F94–Cd35": 2.33}, "angles_deg": {"Ti109–Cl110–Cd30": 148, "F94–Cd30–Cl110": 35, "Cl110–Ti109–F94": 74, "Cd30–F94–Ti109": 102, "Cd31–F94–Ti109": 70, "Cd35–F94–Ti109": 152}, "imaginary_wavenumber_per_cm": 98, "bonded_neighbours_Å": {"Cd30": "F49 2.27, F82 2.27, F85 2.29, F83 2.31, F92 2.32, F80 2.36, Cl110 2.80", "Cd31": "F86 2.27, F65 2.27, F68 2.29, F93 2.30, F83 2.32, F63 2.33, Cl110 2.62", "Cd35": "F63 2.24, F71 2.27, F82 2.27, F95 2.29, F91 2.30, F94 2.33, F55 2.35", "F94": "Ti109 1.83, Cd35 2.33", "Ti109": "F94 1.83, Cl112 2.16, Cl111 2.24, Cl113 2.25, Cl110 2.62", "Cl110": "Ti109 2.62, Cd31 2.62, Cd30 2.80"}, "bader_charges_e": {"Cd30": 1.49, "Cd31": 1.46, "Cd35": 1.53, "F94": -0.68, "Ti109": 2.15, "Cl110": -0.62}, "gap_eV": {"r²SCAN+rVV10": 3.09, "HSE06-D3(BJ)": 4.11}, "dipole_e_Å": -0.33, "other_bonds_since_the_reactants": "Cd22–Cl113 formed"}, {"state": "the path's end", "is": "a minimum", "energy_eV": -2.2, "lengths_Å": {"Cl110–Cd30": 2.63, "Ti109–F94": 1.82, "Ti109–Cl110": 4.37, "F94–Cd30": 6.79, "F94–Cd31": 4.2, "F94–Cd35": 4.37}, "bonded_neighbours_Å": {"Cd30": "F49 2.26, F92 2.30, F85 2.32, F83 2.34, F80 2.34, F82 2.36, Cl110 2.63", "Cd31": "F93 2.28, F83 2.29, F65 2.30, F68 2.32, F86 2.33, F63 2.33, Cl110 2.68", "Cd35": "F91 2.28, F95 2.29, F55 2.30, F71 2.31, F82 2.37, F63 2.44, Cl110 2.63", "F94": "Ti109 1.82, Cd22 2.35", "Ti109": "F94 1.82, F86 2.00, Cl111 2.19, Cl112 2.20, Cl113 2.26", "Cl110": "Cd35 2.63, Cd30 2.63, Cd31 2.68"}, "bader_charges_e": {"Cd30": 1.48, "Cd31": 1.48, "Cd35": 1.47, "F94": -0.66, "Ti109": 2.2, "Cl110": -0.59}, "gap_eV": {"r²SCAN+rVV10": 3.28, "HSE06-D3(BJ)": 4.3}, "dipole_e_Å": -0.39, "other_bonds_since_the_reactants": "Cd16–Cl113, Cd22–F94, Cd31–Cl110, Cd35–Cl110 and F86–Ti109 formed, and Cd22–F86 parted"}, {"state": "the surface after the step", "is": "a minimum", "lengths_Å": {"Cl110–Cd30": 2.67}, "bonded_neighbours_Å": {"Cd30": "F49 2.29, F85 2.32, F92 2.32, F80 2.33, F83 2.34, F82 2.34, Cl110 2.67", "Cd31": "F65 2.29, F86 2.31, F93 2.32, F68 2.33, F63 2.35, F83 2.35, Cl110 2.67", "Cd35": "F71 2.29, F91 2.31, F95 2.32, F55 2.33, F82 2.35, F63 2.35, Cl110 2.67", "Cl110": "Cd35 2.67, Cd31 2.67, Cd30 2.67"}, "bader_charges_e": {"Cd30": 1.48, "Cd31": 1.48, "Cd35": 1.48, "Cl110": -0.6}, "gap_eV": {"r²SCAN+rVV10": 3.65, "HSE06-D3(BJ)": 4.75}, "band_edges_from_the_vacuum_eV": {"r²SCAN+rVV10": {"highest_filled": -8.36, "lowest_empty": -4.71}, "HSE06-D3(BJ)": {"highest_filled": -9.02, "lowest_empty": -4.27}}, "dipole_e_Å": -0.07, "other_bonds_since_the_reactants": "Cd31–Cl110 and Cd35–Cl110 formed"}, {"state": "the leaving gas", "is": "a molecule of TiCl₃F", "lengths_Å": {"Ti109–F94": 1.74}, "bonded_neighbours_Å": {"F94": "Ti109 1.74", "Ti109": "F94 1.74, Cl111 2.18, Cl112 2.18, Cl113 2.18"}, "bader_charges_e": {"F94": -0.59, "Ti109": 2.13}, "homo_lumo_gap_eV": {"r²SCAN+rVV10": 4.17, "HSE06-D3(BJ)": 5.21}}]}, "structures": {"about": "Positions in Å of the reacting groups and the atoms that hold them, with the vacuum along +z. The minima and saddles are r²SCAN+rVV10's. The slab is periodic in its plane, so two bonded atoms may be printed a cell apart.", "the path's start": "Cd16 9.88 9.52 12.97; Cd22 9.87 5.67 13.10; Cd30 3.17 5.71 13.00; Cd31 6.58 7.76 13.04; Cd35 6.65 3.60 13.02; F49 1.05 5.69 12.19; F55 6.59 3.76 10.69; F63 7.35 5.68 12.49; F65 7.67 9.58 12.20; F68 6.61 7.61 10.71; F71 7.67 1.76 12.17; F80 3.27 5.67 10.69; F82 4.48 3.94 12.38; F83 4.39 7.54 12.22; F85 2.13 7.61 13.75; F86 8.81 7.63 13.59; F91 8.86 3.68 13.57; F92 2.16 3.78 13.76; F93 5.43 9.59 13.74; F94 6.81 4.23 15.24; F95 5.46 1.80 13.76; Ti109 7.10 5.82 16.12; Cl110 5.03 6.32 14.84; Cl111 7.24 8.06 16.17; Cl112 6.56 5.31 18.15; Cl113 9.33 5.56 15.94", "the saddle": "Cd16 9.87 9.51 13.02; Cd22 9.91 5.64 13.11; Cd30 3.20 5.74 13.04; Cd31 6.51 7.73 12.95; Cd35 6.69 3.63 13.00; F49 1.09 5.70 12.20; F55 6.57 3.71 10.65; F63 7.33 5.66 12.27; F65 7.73 9.51 12.25; F68 6.57 7.65 10.66; F71 7.69 1.78 12.18; F80 3.27 5.66 10.68; F82 4.52 3.99 12.42; F83 4.34 7.56 12.17; F85 2.13 7.63 13.77; F86 8.60 7.39 13.77; F91 8.91 3.67 13.56; F92 2.19 3.79 13.77; F93 5.43 9.62 13.68; F94 7.14 4.74 14.99; F95 5.49 1.84 13.77; Ti109 7.48 6.26 15.97; Cl110 5.13 6.61 14.87; Cl111 7.44 8.48 16.22; Cl112 6.85 5.60 17.93; Cl113 9.69 5.83 16.02", "the path's end": "Cd16 9.89 9.60 13.07; Cd22 9.90 5.56 13.05; Cd30 3.19 5.68 12.99; Cd31 6.50 7.66 13.02; Cd35 6.61 3.72 13.01; F49 1.09 5.69 12.18; F55 6.61 3.83 10.72; F63 7.72 5.79 12.34; F65 7.70 9.47 12.26; F68 6.56 7.59 10.71; F71 7.68 1.85 12.17; F80 3.27 5.70 10.66; F82 4.39 3.81 12.19; F83 4.35 7.56 12.22; F85 2.14 7.60 13.77; F86 8.55 7.81 14.13; F91 8.77 3.67 13.73; F92 2.16 3.77 13.77; F93 5.44 9.53 13.76; F94 9.56 5.95 15.34; F95 5.49 1.88 13.76; Ti109 8.99 7.53 16.05; Cl110 5.42 5.63 14.39; Cl111 6.89 7.87 16.56; Cl112 9.78 7.07 18.06; Cl113 10.12 9.47 15.83", "the deeper bound state": "Cd22 -3.41 5.69 13.04; Cd23 0.04 3.69 13.05; Cd24 0.04 7.70 13.02; Cd30 3.22 5.69 13.01; Cd31 6.57 7.66 12.99; Cd35 6.58 3.72 12.99; F49 0.98 5.69 12.34; F55 6.59 3.78 10.65; F63 -5.56 5.69 12.23; F65 7.66 9.53 12.17; F68 6.58 7.60 10.66; F71 7.66 1.86 12.18; F80 3.22 5.69 10.71; F82 4.43 3.82 12.19; F83 4.41 7.57 12.20; F85 2.23 7.64 13.73; F86 8.73 7.68 13.70; F89 -1.15 5.67 13.98; F91 8.73 3.72 13.73; F92 2.26 3.74 13.70; F93 5.47 9.52 13.78; F94 -0.16 7.37 15.45; F95 5.47 1.86 13.78; Ti109 -1.02 5.88 15.95; Cl110 5.45 5.69 14.43; Cl111 -0.83 6.20 18.11; Cl112 0.05 3.91 15.87; Cl113 -3.26 5.80 15.89"}, "notes_on_the_results": {"doubts": ["The path's start lies 0.43 eV above the adsorbed complex. No path up to it was converged, so a higher saddle may lie there."]}, "run_times": ["search for a molecule's low forms with the learned potential OrbMol-v2, 2 runs (5 atoms): 14 to 16 s each on 8 vCPUs (AMD EPYC).", "search for the step's paths with the learned potential PET-MAD and D3(BJ) (113 atoms): 7,024 s on 16 vCPUs (Intel Xeon).", "r²SCAN+rVV10 relaxation, with the learned potential PET-MAD choosing the steps, 8 runs (108 to 113 atoms): 30 to 275 s each on 16 vCPUs (AMD EPYC, AMD EPYC 9755, Intel Xeon, Intel Xeon Platinum 8124M).", "r²SCAN+rVV10 single point, with a search for lower electronic states, 11 runs (108 to 113 atoms): 59 to 273 s each on 16 vCPUs (AMD EPYC, AMD EPYC 9755, Intel Xeon, Intel Xeon 6975P-C, Intel Xeon Platinum 8124M).", "r²SCAN+rVV10 relaxation of a molecule in the DFT code, with the learned potential PET-MAD choosing the steps, 3 runs (5 atoms): 20 to 29 s each on 8 vCPUs (AMD EPYC, AMD EPYC 9755).", "r²SCAN+rVV10 single point of a molecule in the DFT code, with a search for lower electronic states, 5 runs (5 atoms): 30 to 56 s each on 8 vCPUs (AMD EPYC, AMD EPYC 9755).", "r²SCAN+rVV10 search for saddles and their ends in the DFT code, with the learned potential PET-MAD choosing the steps (113 atoms): 1,416 s on 16 vCPUs (Intel Xeon).", "rev-vdW-DF2 single point of a molecule in the DFT code, with a search for lower electronic states, 4 runs (5 atoms): 15 to 27 s each on 8 vCPUs (AMD EPYC).", "RPBE single point of a molecule in the DFT code, with a search for lower electronic states, 4 runs (5 atoms): 8 to 14 s each on 8 vCPUs (AMD EPYC).", "HSE06-D3(BJ) single point of a molecule in the DFT code, with a search for lower electronic states, 2 runs (5 atoms): 21 to 23 s each on 8 vCPUs (AMD EPYC).", "ωB97M-V single point of a molecule in the DFT code, with a search for lower electronic states, 2 runs (5 atoms): 53 to 58 s each on 8 vCPUs (AMD EPYC).", "rev-vdW-DF2 single point, with a search for lower electronic states, 3 runs (108 to 113 atoms): 38 to 128 s each on 16 vCPUs (AMD EPYC, Intel Xeon 6975P-C).", "RPBE single point, with a search for lower electronic states, 3 runs (108 to 113 atoms): 29 to 85 s each on 16 vCPUs (AMD EPYC, AMD EPYC 9755, Intel Xeon).", "HSE06-D3(BJ) single point, with a search for lower electronic states (108 atoms): 16 s on one H200.", "ωB97M-V single point, with a search for lower electronic states (108 atoms): 32 s on one H200.", "rev-vdW-DF2 single points on 4 structures in the DFT code, with a search for lower electronic states (113 atoms): 845 s on 16 vCPUs (Intel Xeon Platinum 8124M).", "RPBE single points on 4 structures in the DFT code, with a search for lower electronic states (113 atoms): 477 s on 16 vCPUs (Intel Xeon 6975P-C).", "HSE06-D3(BJ) single points on 4 structures in the DFT code, with a search for lower electronic states (113 atoms): 62 s on one H100.", "ωB97M-V single points on 4 structures in the DFT code, with a search for lower electronic states (113 atoms): 138 s on one H100.", "r²SCAN+rVV10 force constants by finite differences in the DFT code, 5 runs (108 to 113 atoms): 449 to 1,154 s each on 16 vCPUs (AMD EPYC, AMD EPYC 9755, Intel Xeon 6975P-C).", "r²SCAN+rVV10 force constants by finite differences in the DFT code, 2 runs (5 atoms): 84 to 97 s each on 8 vCPUs (AMD EPYC).", "search for bound states with the learned potential PET-MAD and D3(BJ) (113 atoms): 338 s on 16 vCPUs (AMD EPYC).", "HSE06-D3(BJ) single point, with a search for lower electronic states, 2 runs (108 to 113 atoms): 15 to 20 s each on one H100.", "ωB97M-V single point, with a search for lower electronic states, 2 runs (108 to 113 atoms): 34 to 36 s each on one H100.", "search for low forms with the learned potential PET-MAD and D3(BJ) (108 atoms): 926 s on 16 vCPUs (Intel Xeon).", "r²SCAN+rVV10 relaxation of a molecule in the DFT code, with the learned potential OrbMol-v2 choosing the steps, 2 runs (5 atoms): 15 to 17 s each on 16 vCPUs (AMD EPYC).", "HSE06-D3(BJ) single point of a molecule in the DFT code, with a search for lower electronic states (5 atoms): 10 s on one H100.", "ωB97M-V single point of a molecule in the DFT code, with a search for lower electronic states, 2 runs (5 atoms): 13 to 16 s each on one H200.", "HSE06-D3(BJ) single point of a molecule in the DFT code, with a search for lower electronic states (5 atoms): 14 s on one H200."]}